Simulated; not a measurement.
{"formula": "Rb2KVF6", "space_group": "C2/m", "property": "orbital make-up of the electronic states", "method": {"name": "r²SCAN+U (U = 1 eV on V), with Löwdin's projections of the states", "program": "our DFT code", "known_error": "In our tests on eleven compounds of Cr to Ni, VASP's U, which acts on other orbitals than our DFT code's, gave the d states 1 to 9 points more of the valence edge, in one made the lowest empty state another band's, and moved the d states' centre up by up to 0.4 eV and the anion's p down by up to 0.6 in the five where those were compared, while another choice of orbitals often changes a share by 10 to 60% of itself."}, "notes": ["Our DFT code projects the states on free atoms' orbitals, made orthogonal by Löwdin's method, and our own script averages over energy, so counts and shares are approximate.", "A shell's centre is the mean energy of the middle 80% of its filled states, over all its element's atoms, and its marks are the means around their 10% and 90% points. Its count includes its share of the bonds, so a formally empty shell has one too.", "What a shell has below the lowest energy that is counted, as in the 2s bands of N, O and F, is left out, so its count can be short.", "Energies are from the valence-band top, and states are counted down to −12 eV, or −17 for Rb 4p and K 3p. A shell may have gaps between its marks, so its centre is a mean and needn't be a level. Weight in a distant band can pull a mark far out, and the centre too.", "The U lowers the filled states of the shell that it acts on and raises the empty ones, so these figures depend on its size.", "The shares of the highest filled and the lowest empty state are means over any states that are degenerate with them. Those within 0.3 eV can differ, since a flatter band nearby can outweigh that state.", "The rest of the states lies in shells that aren't named, such as most elements' outer s, or in no orbital, as between the atoms. Most metals' empty p shells aren't projected on, so their neighbours' counts and shares take in part of that weight.", "These states are calculated without spin–orbit coupling, which would split Rb 4p.", "The remaining notes are on the crystal's structure and ground state.", "In our tests on five chlorides and bromides, the gap in r²SCAN with a U was up to 1.5 eV too narrow. We have tested no fluoride, whose gap may be several eV too narrow.", "r²SCAN+U can choose the wrong magnetic order, or give one to a crystal that really has none.", "With a U, an order of the d orbitals can distort a crystal far more than it really does."], "caution": "The crystal's structure or ground state is in some doubt; see the notes after the results.", "structure": {"cell": {"a": 10.818, "b": 6.192, "c": 6.372, "beta": 125.36}, "sites": [["Rb", "4i", 0.2466, 0, 0.7453], ["K", "2a", 0, 0, 0], ["V", "2d", 0, 0.5, 0.5], ["F", "4i", 0.2843, 0, 0.2267], ["F", "8j", 0.0316, 0.2786, 0.3181]], "relaxed_in": "r²SCAN+U (U = 1 eV on V)", "starting_structure": "a measured one from the Crystallography Open Database"}, "values": {"filled_shells": {"Rb 4p": {"electrons_per_atom": 6.0, "centre_eV": -10.49, "lower_mark_eV": -10.6, "upper_mark_eV": -10.4}, "K 3p": {"electrons_per_atom": 6.0, "centre_eV": -12.64, "lower_mark_eV": -12.7, "upper_mark_eV": -12.6}, "V 3d": {"electrons_per_atom": 2.9, "centre_eV": -2.38, "lower_mark_eV": -5.6, "upper_mark_eV": 0.0}, "F 2p": {"electrons_per_atom": 5.7, "centre_eV": -4.55, "lower_mark_eV": -5.5, "upper_mark_eV": -3.7}}, "shares_within_0.3_eV_of_the_valence_band_top_percent": {"V 3d": 80, "F 2p": 18, "the rest": 2}, "shares_within_0.3_eV_of_the_conduction_band_bottom_percent": {"V 3d": 88, "F 2p": 10, "the rest": 2}, "shares_of_the_highest_filled_state_percent": {"V 3d": 80, "F 2p": 19, "the rest": 1}, "shares_of_the_lowest_empty_state_percent": {"V 3d": 87, "F 2p": 10, "the rest": 2}, "other_spins_edge_below_the_valence_band_top_eV": 3.59, "other_spins_edge_above_the_conduction_band_bottom_eV": 1.24, "top_and_bottom_have_opposite_spins": false}, "ground_state": {"method": "r²SCAN+U", "program": "our DFT code", "energy_above_hull_meV_per_atom": 0, "magnetic_order": "ferromagnetic", "kind_of_order_is_decided_in_this_method": false}, "notes_on_the_results": {"notes": ["The highest energy at which Rb 4p holds most of the states is −10.35 eV, and the next band begins 4.35 eV above that. The highest energy at which K 3p holds most of the states is −12.60 eV, and the next band begins 1.90 eV above that.", "The remaining notes are on the crystal's structure and ground state.", "The crystal's relaxation began in space group Fm-3m with 10 atoms in the primitive cell, and didn't keep that symmetry.", "The magnetic order is undecided, since the lowest states are too close to rank with confidence.", "The electrons with a U may settle in several states, and this is the lowest that a search found in this cell."]}, "run_times": {"this_property": ["Our DFT code, r²SCAN+U single point with density of states (10 atoms, 5×5×5 k-mesh, 11×11×11 k-mesh for the density of states, spin-polarised): 37 s on 16 vCPUs (AMD EPYC)."]}}